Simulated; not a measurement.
{"formula": "MnF2", "space_group": "P4_2/nmc", "property": "magnetic ordering temperature, exchange couplings and magnons", "method": {"name": "r²SCAN+U (U = 1.7 eV on Mn) fit to collinear orders' energies, with a classical Monte Carlo", "program": "The DFT code and UppASD 6.0.2", "known_error": "On oxides and fluorides with a U it was mostly too low, and came within a quarter of the measured ordering temperature for 7 of 9 in our first test but only 1 of 11 in a second, where it gave 0.1 to 2 times the measured one, and it was far too high for a ferromagnetic iodide."}, "notes": ["The couplings are from the energies of collinear orders, with the relaxed crystal held. 18 runs were made, in cells of up to 24 atoms. The k-meshes have 36 to 150 points.", "The Curie–Weiss temperature is much rougher than an ordering temperature, and can have the wrong sign where couplings compete.", "A coupling's neighbours are the number of such pairs that an atom of its first site has, on average.", "The model lacks the coupling between spins two steps apart along a row of neighbours that repeats every 3.66 Å. Where other fits of ours had such a coupling, it made 23 of 149 otherwise stable orders unstable, so a spiral isn't ruled out for the crystal.", "With the same couplings, quantum spins S would have mean-field and Curie–Weiss temperatures (S + 1)/S times as large as these classical ones.", "With a U the couplings and magnons may still be too strong. Classical spins order too low, which can hide that in the temperature.", "The remaining notes are on the crystal's structure and ground state.", "In our tests on five chlorides and bromides, the gap in r²SCAN with a U was up to 1.5 eV too narrow. We have tested no fluoride, whose gap may be several eV too narrow.", "r²SCAN+U can choose the wrong magnetic order, or give one to a crystal that really has none."], "caution": "Some of these results are doubtful; see the notes after them.", "values": {"neel_temperature_K": 11, "mean_field_temperature_K": 19, "curie_weiss_temperature_K": -46, "model_keeps_the_order": true, "magnon_bandwidth_meV": 2.5, "fastest_magnon_speed_km_per_s": 0.94, "mean_spins_with_what_they_induce_μB": {"Mn": 5.0}, "chief_couplings": [{"pair": "Mn–Mn", "distance_Å": 3.66, "neighbours": 4, "spins": "opposed", "J_meV": -1.28}, {"pair": "Mn–Mn", "distance_Å": 3.68, "neighbours": 8, "spins": "half opposed", "J_meV": -0.77}, {"pair": "Mn–Mn", "distance_Å": 5.18, "neighbours": 4, "spins": "parallel", "J_meV": -0.12}, {"pair": "Mn–Mn", "distance_Å": 5.24, "neighbours": 2, "spins": "opposed", "J_meV": -0.12}, {"pair": "Mn–Mn", "distance_Å": 6.36, "neighbours": 8, "spins": "half opposed", "J_meV": 0.01}, {"pair": "Mn–Mn", "distance_Å": 6.39, "neighbours": 8, "spins": "parallel", "J_meV": 0.01}]}, "measured": ["Measured on MnF2 (P42/mnm): Curie-Weiss temperature -97 K (fitted from 200 to 300 K, from the magnetic susceptibility).", "Measured on MnF2 (P42/mnm): Curie-Weiss temperature -80 K.", "Measured on MnF2 (phase not stated): Curie-Weiss temperature -82 K (body-centred tetragonal magnetic ion lattice).", "Measured on MnF2 (rutile, P42/mnm): Néel temperature 67.7 K.", "Measured on MnF2 (phase not stated): Néel temperature 67 K (body-centred tetragonal magnetic ion lattice).", "Measured on MnF2 (P42/mnm): Néel temperature 67 K (approximate)."], "structure": {"origin_choice": 2, "cell": {"a": 3.662, "c": 5.238}, "sites": [["Mn", "2a", 0.75, 0.25, 0.75], ["F", "4d", 0.25, 0.25, 0.0369]], "relaxed_in": "r²SCAN+U (U = 1.7 eV on Mn)", "starting_structure": "a calculated one from the Open Quantum Materials Database"}, "ground_state": {"method": "r²SCAN+U", "program": "dft", "energy_above_hull_meV_per_atom": 25, "magnetic_order": "antiferromagnetic"}, "notes_on_the_results": {"notes": ["They are fitted to E = −Σ J e·e over pairs of unit vectors, so a positive J favours parallel spins. There are 7 couplings, out to 6.4 Å, which take in those of longer bonds. Of the couplings, 1 is too small to tell from none, and taken as none. The fit misses the energies by 0.03 meV per spin, where those energies span 8.4 meV per spin.", "All of one atom's couplings add up to: Mn +4.97 meV. In such a sum each counts as positive where it favours this order. In the model, parallel spins lie 8.4 meV per spin above this order, with the structure held.", "In the model this order is stable against every small turn, so no spiral, canting or other order lies lower.", "Couplings that oppose this order cancel 42% of those that favour it. The Monte Carlo's figure is sensitive to errors in that share.", "The magnons are from linear spin-wave theory without anisotropy. The lowest branch's long waves travel at up to 0.49 km/s. Another branch, with little or no gap, reaches 0.94 km/s, by the same theory in our own scripts. The second is taken as the magnons' speed.", "The remaining notes are on the crystal's structure and ground state.", "The crystal lies 25 meV per atom above another structure of this formula, a measured one (COD 9007535) in space group P4_2/mnm."]}, "run_times": {"this_property": ["r²SCAN+U single point, 16 runs (spin-polarised): from 6 s (6 atoms, 150 k-points) to 25 s (24 atoms, 40 k-points) on 4 vCPUs (Intel Xeon), summing to 3.5 min.", "r²SCAN+U single point, 2 runs (24 atoms, 40 k-points, spin-polarised): 8 to 11 s each on 16 vCPUs (Intel Xeon).", "UppASD, classical Heisenberg Monte Carlo temperature scan with the model's ground state and spin waves (4 spins and 68 couplings per cell, supercells of some thousands of spins): 23 s on 16 vCPUs (Intel Xeon).", "Together these used 25 vCPU-minutes."]}}